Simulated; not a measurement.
{"formula": "EuYbSn", "space_group": "P6_3/mmc", "property": "plasma frequency and Fermi velocity", "method": {"name": "r²SCAN", "program": "The DFT code and BoltzTraP2 26.3.1", "known_error": "In our tests on 28 metals, its plasma frequencies missed the measured ones by 13% in the median and were mostly too high, most of all in the magnets Fe and FeSn, at 1.7 and 2.6 times the measured."}, "notes": ["BoltzTraP2 interpolated the bands from 231 irreducible k-points. The sums over the Fermi surface are at 300 K, without spin–orbit coupling. The plasma frequency is Drude's, unscreened. All electrons are taken to have one mean free path λ, which isn't calculated. Correlations that make electrons heavier are left out.", "These are the figures of the magnetic order that is given, and can change much with that order.", "The remaining notes are on the crystal's structure and ground state.", "r²SCAN puts Eu's filled 4f levels too high, which narrows the gap of a compound of divalent Eu or closes it, and its volume can be 5% too small. r²SCAN binds trivalent Yb too weakly, by about 0.6 eV for each Yb atom beyond its usual error, and divalent YbCl₂ by 0.4, in our tests against measurement. It also puts Yb's filled 4f levels too high, which narrows the gap of a compound of divalent Yb or closes it.", "r²SCAN can choose the wrong magnetic order in a metal."], "caution": "The crystal's structure or ground state is in some doubt; see the notes after the results.", "structure": {"cell": {"a": 5.427, "c": 7.092}, "sites": [["Eu", "2a", 0, 0, 0], ["Yb", "2c", "1/3", "2/3", 0.25], ["Sn", "2d", "1/3", "2/3", 0.75]], "relaxed_in": "r²SCAN", "starting_structure": "a calculated one from the Alexandria database"}, "values": {"plasma_frequency_eV": 1.36, "rms_fermi_velocity_1e5_m_per_s": 1.58, "resistivity_times_mean_free_path_1e-16_ohm_m2": 57.1, "lowest_plasma_frequency_eV": 1.29, "highest_plasma_frequency_eV": 1.48, "resistivity_times_mean_free_path_along_best_axis_1e-16_ohm_m2": 48.5, "resistivity_times_mean_free_path_along_worst_axis_1e-16_ohm_m2": 62.8, "spin_polarisation_of_current_percent": 34}, "ground_state": {"method": "r²SCAN", "program": "dft", "energy_above_hull_meV_per_atom": 0, "magnetic_order": "ferromagnetic"}, "notes_on_the_results": {"notes": ["The plasma frequency is 1.29 eV in the ab plane and 1.48 along c, with a root mean square of 1.36.", "The resistivity times λ is 62.8 × 10⁻¹⁶ Ω m² in the ab plane and 48.5 along c, with a harmonic mean of 57.1.", "The mean plasma frequency is 1.11 eV for the majority spin and 0.78 eV for the minority spin, which add in squares. In these sums the two spins have 0.79 and 0.06 states per eV and atom, with root-mean-square velocities of 1.34 and 3.43 × 10⁵ m/s. With one relaxation time, the current's spin polarisation is 34%, in favour of the majority spin.", "The remaining notes are on the crystal's structure and ground state.", "Spin–orbit coupling takes the ground state's density of states at the Fermi level from 0.98 to 2.96 per eV per atom. So large a change may come from a sharp peak, and is then unreliable."]}, "run_times": {"this_property": ["r²SCAN single point with band energies, 5 runs (6 atoms, 700 k-points, spin-polarised): from 13 s (bands at 48 k-points) to 25 s (bands at 231 k-points) on 16 vCPUs, summing to 92 s.", "BoltzTraP2, band interpolation and Boltzmann transport, 3 runs (6 atoms, 44 bands): from 10 s (48 irreducible k-points) to 15 s (231 irreducible k-points) on 4 vCPUs (AMD EPYC), summing to 35 s.", "Together these used 27 vCPU-minutes."]}}